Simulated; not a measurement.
{"formula": "LaOsO5", "space_group": "C2/c", "property": "magnetic ground state among collinear orders", "method": {"name": "r²SCAN", "program": "dft", "known_error": "On insulators without a U in our tests, it told rightly whether a magnet has a net moment or is an antiferromagnet in 124 of 135, missed measured ordered moments by 0.4 μB on average, and gave an order to 9 of 22 that really have none. Its competing phases and elements may have used any of our builds. Put on one zero, their energies agreed within 0.13 meV per atom in nine of ten, but about one magnetic run in fifty ended in another state."}, "notes": ["The moments are spins alone, and a site's is that within a sphere whose radius is about 0.4 of its atom's shortest bond. That holds only a third to three quarters of a 4d or 5d ion's spin.", "A label such as O2 counts that element's sites, in the structure's order.", "The values with spin–orbit coupling rest on a further run, with no atom moved and the spins started along c. All the others leave it out.", "With spin–orbit coupling a gap in r²SCAN is usually too narrow, so it needn't be nearer the real one than the gap without.", "The magnetic orders were compared without spin–orbit coupling, which is strong on Os, and can change which is lowest."], "caution": "Some of these results are doubtful; see the notes after them.", "structure": {"cell": {"a": 9.315, "b": 6.62, "c": 7.612, "beta": 114.12}, "sites": [["La", "4e", 0, 0.4529, 0.25], ["Os", "4a", 0, 0, 0], ["O", "4e", 0, 0.0695, 0.25], ["O", "8f", 0.0104, 0.2851, 0.9683], ["O", "8f", 0.2085, 0.0134, 0.6065]], "relaxed_in": "r²SCAN", "starting_structure": "a calculated one from the Alexandria database"}, "values": {"magnetic_order": "antiferromagnetic", "kind_of_order_is_decided_in_this_method": true, "net_moment_μB_per_formula_unit": 0.0, "site_moments_μB": {"Os": [0.32, -0.32], "O2": [0.13, -0.13], "O3": [0.04, -0.04]}, "with_spin_orbit": {"sizes_of_spin_moments_μB": {"Os": 0.3}}, "without_it_on_the_same_k_points": {"sizes_of_spin_moments_μB": {"Os": 0.32}}, "list_of_orders": [{"order": "the ground state's order (spins opposed in all of the Os–Os pairs at 3.81 Å, half at 5.72 Å and none at 6.63 Å)", "energy_meV_per_magnetic_atom": -15.1}, {"order": "spins opposed in half of the Os–Os pairs at 3.81 Å, 3/4 at 5.72 Å and none at 6.63 Å", "energy_meV_per_magnetic_atom": -14.2}, {"order": "spins opposed in half of the Os–Os pairs at 3.81 Å, 1/4 at 5.72 Å and none at 6.63 Å", "energy_meV_per_magnetic_atom": -11.9}, {"order": "spins opposed in none of the Os–Os pairs at 3.81 Å, half at 5.72 Å and all at 6.63 Å", "energy_meV_per_magnetic_atom": -10.8}, {"order": "parallel spins", "energy_meV_per_magnetic_atom": 0}]}, "ground_state": {"method": "r²SCAN", "program": "dft", "energy_above_hull_meV_per_atom": 71}, "notes_on_the_results": {"notes": ["By their coarse meshes of k-points, the list's energies can be several meV off.", "Spins are opposed in all of the Os–Os pairs at 3.81 Å. The spins form alternating (001) layers, 3.5 Å apart. The pairs that O bridges at over 140° are Os–O–Os at 3.81 Å (153°), all opposed.", "This is the lowest state found from nine collinear starts. The list's distances and energies, per Os, are from rougher runs with fewer k-points, on the structure relaxed from parallel spins. With the two compared states relaxed and with the full k-points, this state lies 19.4 meV per Os below parallel spins. The list leaves out further states, from −6.9 up.", "Without a U, the gap in r²SCAN of a compound with moments on an open d shell can be several times too narrow."]}}